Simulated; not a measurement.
{"formula": "Ir3Se8", "space_group": "R-3", "property": "surface energy and work function", "of": {"face": "(0 2 -2 1)", "termination": "3 Se, with Se at 0.81 Å beneath it as cut"}, "method": {"name": "r²SCAN on a slab", "program": "dft", "known_error": "In our r²SCAN tests, work functions were 0.2 eV too low on average and up to 0.7 (37 faces of 16 crystals), and five elements' mean surface energies within 21% of measurement; compounds' are untested."}, "notes": ["The surface stress is rough: in our test on one face of a metal, it went from 0.8 to 1.9 N/m with the mesh and the thickness.", "The slab is bare and stoichiometric. A learned potential (PET-OMat) chose its cut and starting positions, from which r²SCAN relaxed it. A reconstruction may have been missed, and no other thickness was tried.", "The values leave out spin–orbit coupling."], "caution": "Some of these results are doubtful; see the notes after them.", "values": {"surface_energy_J_per_m2": 0.74, "work_function_eV": 5.65, "tensile_surface_stress_averaged_over_directions_N_per_m": 2.0, "outer_atoms_move_out_from_slab_middle_A": {"Se": -0.05}}, "structure": {"cell": {"a": 8.519, "c": 10.394}, "sites": [["Ir", "9d", 0.5, 0, 0.5], ["Se", "6c", 0, 0, 0.1264], ["Se", "18f", 0.0101, 0.2571, 0.3733]], "relaxed_in": "r²SCAN", "starting_structure": "a calculated one from the Materials Project", "slab": {"atoms": 33, "thickness_A": 10.4, "surface_cell": {"a": 8.5, "b": 8.5, "gamma": 119.8}}}, "ground_state": {"method": "r²SCAN", "program": "dft", "energy_above_hull_meV_per_atom": 0, "magnetic_order": "none"}, "notes_on_the_results": {"notes": ["Relaxing forms new Se–Se bonds of 2.39 Å in place of severed ones.", "It moves Se atoms by up to 1.1 Å, so the values are of a face that has rearranged, and may no longer end as it was cut.", "The cut breaks 6.4 Ir–Se (2.49 Å) and 6.4 Se–Se (2.46 to 2.63 Å) bonds per nm², for the two new faces together."]}, "run_times": {"this_property": ["The learned potential PET-OMat, first guess at the structure, which DFT may not use (11 atoms): 9 s on 4 vCPUs (Intel Xeon).", "The learned potential PET-OMat, screening and relaxations of candidate slabs, 4 runs (at most 112 atoms): from 49 s (1 face) to 5.8 min (12 faces) on 16 vCPUs (AMD EPYC), summing to 9.8 min.", "r²SCAN relaxation in a fixed cell, 5 runs (cell with vacuum): from 60 s (22 atoms, 36 k-points, 6 steps) to 6.5 min (66 atoms, 18 k-points, 13 steps) on 16 vCPUs, summing to 14 min.", "r²SCAN single point, 10 runs: from 23 s (11 atoms, 891 k-points) to 4.8 min (33 atoms, 63 k-points, cell with vacuum) on 16 vCPUs, summing to 18 min.", "Together these used 11 vCPU-hours.", "These runs were for 5 cuts of its faces together."]}}